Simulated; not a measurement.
{"formula": "Fe7Sb10O18Br8", "space_group": "P-1", "property": "effective masses", "method": {"name": "r²SCAN+U+rVV10 without spin–orbit coupling or phonons, as the bare bands' conductivity masses, averaged over each edge's carriers at 300 K", "program": "The DFT code and BoltzTraP2 26.3.1"}, "notes": ["A carrier's mass is the harmonic mean over directions.", "The distance to the next band is the least at one k-point, among the states within 0.1 eV of the edge.", "A density-of-states mass is that of one band with both spins which would hold as many carriers.", "Spin–orbit coupling on its heavy atoms can change the masses markedly.", "The moments are held in their order, which a real crystal may have lost at 300 K. Another order, even of nearly the same energy, can halve or double a heavy mass.", "Values are capped at 50 mₑ. A heavier mass is only rough, and the interpolation's noise can make it far too light.", "These masses can depend strongly on the U, and with the same U two codes differed by a quarter in one of our tests. Real carriers in such a crystal may hop as small polarons, which are left out.", "Coordinates of k are in the reciprocal axes of the conventional cell.", "The remaining notes are on the crystal's structure and ground state.", "In our tests on oxides, the gap in r²SCAN with a U missed measured ones by 0.5 eV on average, and was about as often too wide as too narrow.", "r²SCAN+U+rVV10 can choose the wrong magnetic order, or give one to a crystal that really has none."], "caution": "Some of these results are doubtful; see the notes after them.", "structure": {"cell": {"a": 9.975, "b": 9.978, "c": 10.125, "alpha": 72.12, "beta": 64.1, "gamma": 64.5}, "sites": [["Fe", "1a", 0, 0, 0], ["Fe", "2i", 0.0194, 0.6391, 0.8676], ["Fe", "2i", 0.3403, 0.4691, 0.591], ["Fe", "2i", 0.3539, 0.7331, 0.7002], ["Sb", "2i", 0.0197, 0.328, 0.7671], ["Sb", "2i", 0.3119, 0.792, 0.3458], ["Sb", "2i", 0.3232, 0.4282, 0.9693], ["Sb", "2i", 0.33, 0.1354, 0.8687], ["Sb", "2i", 0.3327, 0.0875, 0.4798], ["O", "2i", 0.0645, 0.5476, 0.0761], ["O", "2i", 0.0985, 0.1491, 0.9064], ["O", "2i", 0.2156, 0.2763, 0.0207], ["O", "2i", 0.2555, 0.3004, 0.7071], ["O", "2i", 0.2608, 0.5607, 0.7954], ["O", "2i", 0.3746, 0.9567, 0.3477], ["O", "2i", 0.4051, 0.6555, 0.4963], ["O", "2i", 0.4382, 0.9123, 0.6116], ["O", "2i", 0.478, 0.2658, 0.816], ["Br", "2i", 0.02, 0.6461, 0.6069], ["Br", "2i", 0.0669, 0.9368, 0.7163], ["Br", "2i", 0.2808, 0.7774, 0.9884], ["Br", "2i", 0.3581, 0.4454, 0.3172]], "relaxed_in": "r²SCAN+U+rVV10 (U = 2.5 eV on Fe)", "starting_structure": "a measured one from the Crystallography Open Database"}, "values": {"electron_mass_mₑ": 1.8, "electron_masses_by_direction_mₑ": {"at 6° from b": 0.72, "at 20° from a": 3.7, "at 2° from the normal to the ab plane": 40}, "electron_mass_within_layers_mₑ": 1.4, "electron_density_of_states_mass_mₑ": 2.8, "effective_density_of_conduction_states_at_300_K_per_cm3": 1.2e+20, "conduction_bottom_at": "zone-boundary point k = (0, 0.5, 0.5)", "distance_to_the_next_conduction_band_of_its_spin_eV": 0.41, "distance_to_the_conduction_bottom_of_the_other_spin_eV": 0.01, "hole_mass_mₑ": 24, "hole_masses_by_direction_mₑ": {"along c": 8.8, "at 13° from the normal to the ac plane": "over 50", "at 7° from the normal to the bc plane": "over 50"}, "hole_mass_within_layers_mₑ": 33, "hole_density_of_states_mass_mₑ": 13, "effective_density_of_valence_states_at_300_K_per_cm3": 1.2e+21, "valence_top_at": "zone-boundary point k = (0, 0.5, 0.5)", "distance_to_the_next_valence_band_of_its_spin_eV": 0.0, "distance_to_the_valence_top_of_the_other_spin_eV": 0.02}, "ground_state": {"method": "r²SCAN+U+rVV10", "program": "dft", "energy_above_hull_meV_per_atom": 0, "magnetic_order": "ferrimagnetic", "kind_of_order_is_decided_in_this_method": false}, "notes_on_the_results": {"notes": ["Holes, whose edge lies at the zone-boundary point k = (0, 0.5, 0.5): 8.82 mₑ along c, 110 at 13° from the normal to the ac plane and 280 at 7° from the normal to the bc plane, with a harmonic mean of 23.8. Within the layers the mass runs from 18.8 mₑ at 8° from [1−1−1] to 130 at 12° from [11−1], with a harmonic mean of 33.0, or 27.3 with the heavier counted as 50. Their density-of-states mass, that of one band with both spins which would hold as many carriers as all their valleys do, is 13.3 mₑ. At the edge's own wavevector, the next band of its spin lies 0.01 eV lower. Among the states within 0.1 eV of the edge, that vertical distance falls to zero. The other spin's edge lies about 0.02 eV lower.", "The remaining notes are on the crystal's structure and ground state.", "The magnetic order is undecided, since the lowest states are too close to rank with confidence."], "on_the_method": {"known_error": "We have no test on magnets or on bands as narrow as its holes', whose masses depend strongly on the functional and the U, and whose real carriers often hop as small polarons."}}, "run_times": {"this_property": ["r²SCAN+U+rVV10 single point with band energies, 9 runs (43 atoms, 4×4×4 k-mesh, spin-polarised): from 1.7 min (bands at 42 k-points) to 5.3 min (bands at 160 k-points) on 16 vCPUs (AMD EPYC), summing to 36 min.", "BoltzTraP2, band interpolation and Boltzmann transport (43 atoms, 11 bands, 563 irreducible k-points): 4 s on 4 vCPUs (AMD EPYC).", "Together these used 9.6 vCPU-hours."]}}